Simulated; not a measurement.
{"formula": "BaSr3O4", "space_group": "Cmmm", "property": "large polarons", "method": {"name": "r²SCAN, by Fröhlich's model and Feynman's solution of it, from the band masses, the Born charges and the vibrations at Γ", "program": "dft", "known_error": "In our tests on six simple semiconductors and halides, the electrons' coupling lay within 20% of the value that follows from measurements in five (listed by Devreese, arXiv:cond-mat/0004497) and was half of it in CuCl (whose measured phonon we took from memory), and holes, edges of d or f bands and compounds of Pb, Bi or Po weren't tested."}, "notes": ["Masses are in electron masses, at the polar phonons' energy from each band edge, and α is the Fröhlich coupling. The model leaves out short-range forces, which can trap a carrier whatever its α.", "Here k is in the reciprocal vectors of the cell that is given.", "The remaining notes are on the crystal's structure and ground state.", "The gap in r²SCAN is typically 20 to 30% too narrow, by our tests."], "caution": "Some of these results are doubtful; see the notes after them.", "structure": {"cell": {"a": 7.45, "b": 10.521, "c": 3.715}, "sites": [["Ba", "2a", 0, 0, 0], ["Sr", "2b", 0.5, 0, 0], ["Sr", "4f", 0.25, 0.25, 0.5], ["O", "4h", 0.261, 0, 0.5], ["O", "4i", 0, 0.255, 0]], "relaxed_in": "r²SCAN", "starting_structure": "a calculated one from the Alexandria database"}, "values": {"electron_frohlich_coupling": null, "electron_polaron_binding_meV": null, "electron_polaron_mass_m_e": null, "hole_frohlich_coupling": 5.38, "hole_polaron_binding_meV": 316, "hole_polaron_mass_m_e": null, "mean_longitudinal_polar_phonon_meV": 54}, "ground_state": {"method": "r²SCAN", "program": "dft", "energy_above_hull_meV_per_atom": 26, "magnetic_order": "none"}, "notes_on_the_results": {"notes": ["ε∞ is 3.63 and ε₀ is 23.8, and 1/ε∞ − 1/ε₀, as a mean over directions, is 0.233. The longitudinal polar modes that screen most lie at about 56 meV.", "Electrons, at the zone-boundary point k = (0, 1, 0.5): the conductivity mass is 0.56, and α uses ⟨√m⟩² = 0.55. Summed over the polar modes, α is 2.76, and with a mean phonon of 54 meV the length √(ħ/2mω) is 11.2 Å. The polaron is bound by 156 meV, and its mass is 1.0. None of these numbers for the electrons counts as a value, since in r²SCAN another valley at Γ, or a flat stretch of the band, lies within 0.05 eV of their edge, and the model leaves that out.", "Holes, at the zone-boundary point k = (0, 1, 0.5): the conductivity mass is 1.7, and α uses ⟨√m⟩² = 2.1, over 2 bands. Summed over the polar modes, α is 5.38, and with a mean phonon of 54 meV the length √(ħ/2mω) is 5.8 Å. The polaron is bound by 316 meV, and its mass is 8.4. With the band's anisotropy, the coupling adds to the polaron's mass, to first order, as α = 5.64 would in a round band. The bands' mixing, which is left out, would make the polaron heavier. By direction and band, the masses run from about 0.62 to 12 or more, so one mass stands for them only roughly. The polaron's mass counts as no value, since at so strong a coupling it rises steeply with any error in α, and the carrier may trap itself. The conductivity mass and the polaron's mass are unsure, since they depend on how the band is interpolated and averaged between the calculated directions. Another valley at Γ, 0.10 eV further from the gap, is left out.", "Each band within 0.12 eV of an edge is calculated out to 0.4 Å⁻¹ from it, and interpolated smoothly between the calculated directions. The conductivity mass is from the carriers' mean squared speed in those bands, by Boltzmann's weights. Their kT is set to two fifths of the phonons' energy, so that a parabolic band's current would be carried at that energy.", "For the coupling and the range of masses, a band is taken as a parabola in each direction, which understates α and the polaron's mass where it flattens further out. Where it doesn't reach the phonons' energy, the parabola is fitted where it comes nearest to that, and is rough. In the coupling, a split-off band counts by its Boltzmann factor at 300 K, or is left out if it's over 0.04 eV away and flat in some direction. A polaron's mass is the conductivity mass times the factor that Feynman's whole solution gives for the ellipsoid that best fits its band.", "The remaining notes are on the crystal's structure and ground state.", "Learned potentials relaxed some other structures of this formula and put them higher, and DFT didn't calculate them, so one may still be lower."]}, "run_times": {"this_property": ["r²SCAN DFPT Γ-point phonons, permittivity and Born charges with their ground state (8 atoms, 54 k-points, further k-points of its own for the field's response): 15 s on 16 vCPUs (AMD EPYC).", "r²SCAN single point with band energies, 25 runs (8 atoms, 54 k-points): from 5 s (bands at 10 k-points) to 19 s (bands at 30 k-points) on 4 vCPUs, summing to 4.5 min.", "Together these used 22 vCPU-minutes."]}}